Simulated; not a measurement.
{"subject": "A step of wet etching: the Si–Ge bond of SiH₂(GeH₃)–GeH₃, attacked in water by F⁻, with 4 further water molecules", "context": "The cluster is a free molecule that stands for one site of SiGe, with no lattice to hold it. The etchant is met in ammonium fluoride and buffered HF. Clusters and etchants are crossed systematically, so this needn't be a workable etch, and one step's rate isn't a film's etch rate.", "cluster_smiles": "[GeH3][SiH2:1][GeH3:2]", "etchant_smiles": "[F-:3]", "numbered_atoms": "1 is the centre, 2 leaves it, and 3 or an atom like it attacks. Protons on N, O, S and halogens are free to move, so the names are of the starting forms.", "total_charge": -1, "method": {"search": "A learned potential (OrbMol-v2), with a correction for the solvent that we fitted to DFT, searched at random for the complexes, intermediates and saddles, with protons passing directly or by way of the other molecules. It kept only paths on which the named etchant breaks the named bond, though a water may bind the centre too, and which leave the cluster's other bonds whole. So an attack by another of the molecules, on another bond or on a capping group may be faster. Most of that search ran on a quicker network that we taught to copy the potential, which then refined the lowest. All structures are closed shells, so no path by way of radicals, or of the solid's own electrons and holes, was searched.", "structures_and_vibrations": "B3LYP-D4 in PySCF, in a C-PCM continuum of water with SMD's radii (but at least 2 Å for metals), then converged the lowest candidates, followed each saddle downhill to both its ends by relaxations in short steps, and gave the vibrations, by differences of its forces. Its basis is def2-SVP on H to F, and def2-TZVP on heavier atoms without the main groups' f functions, with diffuse functions on N, chalcogens and halogens. Every structure, vibration and energy here is from DFT or beyond. ", "energies": "Final energies are single points by PySCF, in the def2-TZVPD basis with density fitting, in SMD's continuum of water at 25 °C, with SMD18's radii for Br and I and at least 2 Å for each metal. Elements past Kr have def2's scalar-relativistic core potentials, and there is no other relativity, no spin–orbit coupling and no counterpoise correction. The second continuum is C-PCM, with 1.2 times the van der Waals radii (1.32 Å for H, and at least 2.4 Å for metals) and no surface tensions. The values in a vacuum are on the same structures. There most ions with two or more negative charges don't bind their last electrons, which only the basis holds in. CCSD(T) is a composite estimate of its basis limit in a vacuum, with ωB97M-V's solvation energy added: Hartree–Fock in quadruple zeta, MP2's correlation extrapolated from triple and quadruple zeta (both by PySCF), and Psi4's DLPNO-CCSD(T) less its local MP2 in triple zeta, with its normal cut-offs, but for a tight one on pairs and looser ones on triples. The bases are jun-cc-pV(n+d)Z for H, B to F and Al to Cl, cc-pwCVnZ for the d block, and aug-cc-pwCVnZ less its highest diffuse shell for the heavier p block, with core potentials from Cu on. The d block's outer cores and the heavier p block's d shells are correlated, and other cores are frozen. On 14 small reactions of ours, the local approximation was 0.014 eV (0.6% of their mean size) from canonical CCSD(T) on average, and at most 0.04 eV (3%), and bound every complex a little too weakly.", "charges_and_bond_orders": "Charges, Wiberg's bond orders (both in intrinsic atomic orbitals) and frontier levels are ωB97M-V's in SMD. Atoms are numbered by their lines in that point's own structure, and angles are in degrees.", "free_energies": "A free energy adds to each method's energy the zero-point and thermal terms of a rigid rotor and harmonic oscillator, with Grimme's free-rotor entropy for soft modes, at 1 mol/L. Each state is the lowest arrangement that was found for it, with no symmetry number or entropy of conformers, so values are for one bond. Changes of conformer and of hydrogen bonds, the moves of protons away from an intermediate's centre or within the reactants' and products' complexes, and a metal's uptake of water are all taken to be fast.", "barriers_and_rates": "The barrier is the largest rise in free energy along the path, from the separate reactants, their complex, or any intermediate that is reached before that rise's top. B3LYP-D4, with estimated thermal terms, judges which minima off the path are so reached. But where such a minimum seemed deep enough to raise the barrier, and its way in lay within about 30 kJ/mol of that top, ωB97M-V at 25 °C settles it for all methods. Every method's barrier is along the path that is lowest by ωB97M-V, which needn't be its own lowest. Rates are Eyring's, with no tunnelling or recrossing. The continuum is that of pure water at 25 °C at every temperature, which is a rough stand-in for a hot or concentrated bath, and its own entropy is counted in the energy. Bringing molecules together costs a gas's entropy here, so a barrier from the separate reactants probably grows too fast with temperature, by roughly 15 kJ/mol in 100 K, and these rates give no reliable activation energy."}, "known_errors": "These calculations missed their check against measurements, in every method. On 31 measured rates of molecules in water, ωB97M-V's barriers are 13 kJ/mol (17%) off on average, which is over a hundredfold in rate. It orders 49 of 53 clearly different pairs of molecules' rates rightly, but its differences are about as far off as the measured ones are large. Against 19 etch rates of Si, Ge and their compounds, each taken as one site's barrier, it's 27 kJ/mol (30%) off, and orders only 16 of 21 clear pairs rightly, so it doesn't predict selectivities. Its 22 activation energies are 30 kJ/mol (51%) too low on average. No molecule tested an oxidation, fluoride's attack on Si, or any bond of Si or Ge but Si–O, and nothing tested HfO₂, ZrO₂, a low-k film or any III–V compound but AlN. For bonds of Ge, ωB97M-V rightly makes SiGe slower than Si in TMAH, but with a barrier 40 kJ/mol (46%) too high. That of Ge in H₂O₂ is 57 (83%) too high, which wrongly makes it slower than Si there, though it really etches far faster. In our own tests, three new searches in place of the one, with an earlier and less thorough way of following them up, moved 102 barriers by 4 kJ/mol (6%) on average, 13 of them by over 10, and by at most 26. Converging and vibrating the structures again in a triple-zeta basis on every atom moved 21 smaller cases' barriers by 1.2 kJ/mol (1.4%) on average, and by at most 4. The forces leave out the grid's response. Adding it, on a finer grid, moved 34 structures' free energies by 0.3 kJ/mol on average (0.4% of a typical barrier), and by at most 3.", "separate_reactants": {"about": "The zero of every level is the cluster alone at 1 mol/L, and the etchant together with its waters at 1 mol/L, each in the continuum. The etchant's waters are arranged as in a further search, for forms with fewer hydrogen bonds, whose softer vibrations lower the free energy. ", "cluster": {"centre": "Si2", "centre's_charge": 0.28, "centre's_neighbours": [{"atoms": "Si2–Ge3", "group": "GeH₃, which leaves", "length_ang": 2.39, "bond_order": 1.0, "charge": 0.23}, {"atoms": "Si2–Ge1", "group": "GeH₃", "length_ang": 2.391, "bond_order": 1.0, "charge": 0.23, "angle_from_the_leaving_atom": 111}, {"atoms": "Si2–H7", "group": "H", "length_ang": 1.488, "bond_order": 0.96, "charge": -0.12, "angle_from_the_leaving_atom": 110}, {"atoms": "Si2–H8", "group": "H", "length_ang": 1.488, "bond_order": 0.96, "charge": -0.12, "angle_from_the_leaving_atom": 109}], "highest_filled_eV": -9.557, "lowest_empty_eV": 1.316}, "etchant_with_its_waters": {"molecules": "F⁻ + 4 H₂O", "highest_filled_eV": -11.175, "imaginary_modes_counted_as_real_per_cm": ["52i", "10i"]}}, "mechanism": "associative: the centre takes a new group, and the bond breaks afterwards", "lowest_path_found": [{"point": "the reactants' complex", "molecules": "Ge₂SiH₈ + F⁻ + 4 H₂O", "free_energy_at_25_C_kJ_per_mol": {"ωB97M-V": 43.4, "PBE0-D3(BJ)": 41.5, "r²SCAN-D4": 41.1, "LC-ωPBE-D3(BJ)": 44.7, "ωB97M-V in C-PCM": 49.7}, "energy_without_thermal_terms_by_ωB97M-V_kJ_per_mol": -25.0, "centre": "Si2", "centre's_charge": 0.28, "centre's_neighbours": [{"atoms": "Si2–Ge3", "group": "GeH₃, which leaves", "length_ang": 2.39, "bond_order": 1.0, "charge": 0.23}, {"atoms": "Si2–Ge1", "group": "GeH₃", "length_ang": 2.389, "bond_order": 1.0, "charge": 0.23, "angle_from_the_leaving_atom": 110}, {"atoms": "Si2–H12", "group": "H", "length_ang": 1.489, "bond_order": 0.96, "charge": -0.12, "angle_from_the_leaving_atom": 109}, {"atoms": "Si2–H13", "group": "H", "length_ang": 1.485, "bond_order": 0.96, "charge": -0.12, "angle_from_the_leaving_atom": 111}], "imaginary_modes_counted_as_real_per_cm": ["70i", "6i"]}, {"point": "saddle 1", "what": "Between the two ends of its descents, Si2–F4 forms.", "unstable_mode_per_cm": "112i", "that_mode_mostly_changes": ["Si2–F4"], "free_energy_at_25_C_kJ_per_mol": {"ωB97M-V": 69.9, "PBE0-D3(BJ)": 72.6, "r²SCAN-D4": 68.6, "LC-ωPBE-D3(BJ)": 78.7, "ωB97M-V in C-PCM": 62.5}, "energy_without_thermal_terms_by_ωB97M-V_kJ_per_mol": -3.9, "centre": "Si2", "centre's_charge": 0.46, "centre's_neighbours": [{"atoms": "Si2–Ge3", "group": "GeH₃, which leaves", "length_ang": 2.455, "bond_order": 0.88, "charge": 0.1}, {"atoms": "Si2–Ge1", "group": "GeH₃", "length_ang": 2.386, "bond_order": 0.98, "charge": 0.2, "angle_from_the_leaving_atom": 97}, {"atoms": "Si2–F4", "group": "F", "length_ang": 2.199, "bond_order": 0.16, "charge": -0.68, "hydrogen_bonds_accepted": 2, "angle_from_the_leaving_atom": 176}, {"atoms": "Si2–H12", "group": "H", "length_ang": 1.482, "bond_order": 0.93, "charge": -0.14, "angle_from_the_leaving_atom": 98}, {"atoms": "Si2–H13", "group": "H", "length_ang": 1.482, "bond_order": 0.93, "charge": -0.14, "angle_from_the_leaving_atom": 98}]}, {"point": "intermediate 1", "what": "an adduct", "molecules": "Ge₂SiH₈F⁻ + 4 H₂O", "free_energy_at_25_C_kJ_per_mol": {"ωB97M-V": 61.6, "PBE0-D3(BJ)": 62.2, "r²SCAN-D4": 59.4, "LC-ωPBE-D3(BJ)": 76.5, "ωB97M-V in C-PCM": 53.1}, "energy_without_thermal_terms_by_ωB97M-V_kJ_per_mol": -15.7, "centre": "Si2", "centre's_charge": 0.63, "centre's_neighbours": [{"atoms": "Si2–Ge3", "group": "GeH₃, which leaves", "length_ang": 2.394, "bond_order": 0.95, "charge": 0.16}, {"atoms": "Si2–Ge1", "group": "GeH₃", "length_ang": 2.559, "bond_order": 0.74, "charge": -0.02, "angle_from_the_leaving_atom": 90}, {"atoms": "Si2–F4", "group": "F", "length_ang": 1.824, "bond_order": 0.33, "charge": -0.67, "hydrogen_bonds_accepted": 1, "angle_from_the_leaving_atom": 92}, {"atoms": "Si2–H12", "group": "H", "length_ang": 1.489, "bond_order": 0.91, "charge": -0.17, "angle_from_the_leaving_atom": 119}, {"atoms": "Si2–H13", "group": "H", "length_ang": 1.489, "bond_order": 0.9, "charge": -0.18, "angle_from_the_leaving_atom": 121}], "imaginary_modes_counted_as_real_per_cm": ["16i"]}, {"point": "held point 1", "what": "No lower saddle was found for this part, in which Si2–Ge3 breaks. In its place this is the structure relaxed with Si2–Ge3 held apart, from which DFT falls to the bonded side when it's let go.", "force_left_on_that_bond_eV_per_ang": 0.15, "free_energy_at_25_C_kJ_per_mol": {"ωB97M-V": 82.4, "PBE0-D3(BJ)": 93.5, "r²SCAN-D4": 87.5, "LC-ωPBE-D3(BJ)": 109.9, "ωB97M-V in C-PCM": 74.7}, "energy_without_thermal_terms_by_ωB97M-V_kJ_per_mol": 13.8, "centre": "Si2", "centre's_charge": 0.92, "centre's_neighbours": [{"atoms": "Si2–Ge3", "group": "GeH₃, which leaves", "length_ang": 3.905, "bond_order": 0.07, "charge": -0.41}, {"atoms": "Si2–Ge1", "group": "GeH₃", "length_ang": 2.392, "bond_order": 0.97, "charge": 0.18, "angle_from_the_leaving_atom": 71}, {"atoms": "Si2–F4", "group": "F", "length_ang": 1.649, "bond_order": 0.58, "charge": -0.6, "hydrogen_bonds_accepted": 0, "angle_from_the_leaving_atom": 177}, {"atoms": "Si2–H12", "group": "H", "length_ang": 1.482, "bond_order": 0.92, "charge": -0.16, "angle_from_the_leaving_atom": 74}, {"atoms": "Si2–H13", "group": "H", "length_ang": 1.474, "bond_order": 0.92, "charge": -0.16, "angle_from_the_leaving_atom": 78}], "other_imaginary_modes_counted_as_real_per_cm": ["14i"]}, {"point": "intermediate 2", "what": "an intermediate with the bond broken and a new group on the centre", "molecules": "GeSiH₅F + GeH₃⁻ + 4 H₂O", "free_energy_at_25_C_kJ_per_mol": {"ωB97M-V": 78.1, "PBE0-D3(BJ)": 86.7, "r²SCAN-D4": 82.0, "LC-ωPBE-D3(BJ)": 107.3, "ωB97M-V in C-PCM": 71.5}, "energy_without_thermal_terms_by_ωB97M-V_kJ_per_mol": 6.8, "centre": "Si2", "centre's_charge": 0.87, "centre's_neighbours": [{"atoms": "Si2–Ge3", "group": "GeH₃, which leaves", "length_ang": 3.544, "bond_order": 0.07, "charge": -0.33}, {"atoms": "Si2–Ge1", "group": "GeH₃", "length_ang": 2.386, "bond_order": 0.97, "charge": 0.19, "angle_from_the_leaving_atom": 84}, {"atoms": "Si2–F4", "group": "F", "length_ang": 1.68, "bond_order": 0.53, "charge": -0.61, "hydrogen_bonds_accepted": 1, "angle_from_the_leaving_atom": 160}, {"atoms": "Si2–H12", "group": "H", "length_ang": 1.48, "bond_order": 0.92, "charge": -0.15, "angle_from_the_leaving_atom": 91}, {"atoms": "Si2–H13", "group": "H", "length_ang": 1.473, "bond_order": 0.92, "charge": -0.16, "angle_from_the_leaving_atom": 60}], "imaginary_modes_counted_as_real_per_cm": ["8i"]}, {"point": "held point 2", "what": "No lower saddle was found for this part, in which Si2–O8 forms. In its place this is the structure relaxed with Si2–O8 held apart, from which DFT falls to the bonded side when it's let go.", "force_left_on_that_bond_eV_per_ang": 0.06, "free_energy_at_25_C_kJ_per_mol": {"ωB97M-V": 83.8, "PBE0-D3(BJ)": 95.4, "r²SCAN-D4": 89.4, "LC-ωPBE-D3(BJ)": 110.1, "ωB97M-V in C-PCM": 78.5}, "energy_without_thermal_terms_by_ωB97M-V_kJ_per_mol": 16.4, "centre": "Si2", "centre's_charge": 0.94, "centre's_neighbours": [{"atoms": "Si2–Ge3", "group": "GeH₃, which leaves", "length_ang": 4.019, "bond_order": 0, "charge": -0.41}, {"atoms": "Si2–Ge1", "group": "GeH₃", "length_ang": 2.391, "bond_order": 0.97, "charge": 0.19, "angle_from_the_leaving_atom": 81}, {"atoms": "Si2–F4", "group": "F", "length_ang": 1.645, "bond_order": 0.59, "charge": -0.6, "hydrogen_bonds_accepted": 0, "angle_from_the_leaving_atom": 89}, {"atoms": "Si2–O8", "group": "OH₂", "length_ang": 3.368, "bond_order": 0.03, "charge": -0.84, "hydrogen_bonds_accepted": 0, "angle_from_the_leaving_atom": 91}, {"atoms": "Si2–H12", "group": "H", "length_ang": 1.483, "bond_order": 0.92, "charge": -0.16, "angle_from_the_leaving_atom": 156}, {"atoms": "Si2–H13", "group": "H", "length_ang": 1.477, "bond_order": 0.92, "charge": -0.16, "angle_from_the_leaving_atom": 46}]}, {"point": "intermediate 3", "what": "an intermediate with the bond broken and a new group on the centre", "molecules": "GeSiH₇OF + GeH₃⁻ + 3 H₂O", "free_energy_at_25_C_kJ_per_mol": {"ωB97M-V": 80.9, "PBE0-D3(BJ)": 94.1, "r²SCAN-D4": 86.4, "LC-ωPBE-D3(BJ)": 108.6, "ωB97M-V in C-PCM": 64.8}, "energy_without_thermal_terms_by_ωB97M-V_kJ_per_mol": 6.2, "centre": "Si2", "centre's_charge": 0.94, "centre's_neighbours": [{"atoms": "Si2–Ge3", "group": "GeH₃, which leaves", "length_ang": 4.478, "bond_order": 0, "charge": -0.41}, {"atoms": "Si2–Ge1", "group": "GeH₃", "length_ang": 2.394, "bond_order": 0.96, "charge": 0.16, "angle_from_the_leaving_atom": 64}, {"atoms": "Si2–F4", "group": "F", "length_ang": 1.71, "bond_order": 0.48, "charge": -0.66, "hydrogen_bonds_accepted": 0, "angle_from_the_leaving_atom": 98}, {"atoms": "Si2–O8", "group": "OH₂", "length_ang": 2.151, "bond_order": 0.28, "charge": -0.75, "hydrogen_bonds_accepted": 0, "angle_from_the_leaving_atom": 85}, {"atoms": "Si2–H12", "group": "H", "length_ang": 1.48, "bond_order": 0.91, "charge": -0.18, "angle_from_the_leaving_atom": 166}, {"atoms": "Si2–H13", "group": "H", "length_ang": 1.477, "bond_order": 0.91, "charge": -0.18, "angle_from_the_leaving_atom": 56}]}, {"point": "saddle 2", "what": "Between the two ends of its descents, H23 moves from O8 to Ge3.", "unstable_mode_per_cm": "1296i", "that_mode_mostly_changes": ["O8–H23", "Ge3–H23"], "free_energy_at_25_C_kJ_per_mol": {"ωB97M-V": 95.6, "PBE0-D3(BJ)": 100.7, "r²SCAN-D4": 86.6, "LC-ωPBE-D3(BJ)": 114.0, "ωB97M-V in C-PCM": 79.1}, "energy_without_thermal_terms_by_ωB97M-V_kJ_per_mol": 32.3, "centre": "Si2", "centre's_charge": 0.95, "centre's_neighbours": [{"atoms": "Si2–Ge3", "group": "GeH₃, which leaves", "length_ang": 4.293, "bond_order": 0, "charge": -0.12}, {"atoms": "Si2–Ge1", "group": "GeH₃", "length_ang": 2.4, "bond_order": 0.94, "charge": 0.15, "angle_from_the_leaving_atom": 128}, {"atoms": "Si2–F4", "group": "F", "length_ang": 1.757, "bond_order": 0.43, "charge": -0.69, "hydrogen_bonds_accepted": 0, "angle_from_the_leaving_atom": 137}, {"atoms": "Si2–O8", "group": "OH₂", "length_ang": 1.933, "bond_order": 0.4, "charge": -0.77, "hydrogen_bonds_accepted": 1, "angle_from_the_leaving_atom": 41}, {"atoms": "Si2–H12", "group": "H", "length_ang": 1.486, "bond_order": 0.9, "charge": -0.2, "angle_from_the_leaving_atom": 79}, {"atoms": "Si2–H13", "group": "H", "length_ang": 1.484, "bond_order": 0.9, "charge": -0.19, "angle_from_the_leaving_atom": 60}], "other_changing_bonds": [{"atoms": "Ge3–H23", "length_ang": 1.85, "bond_order": 0.55}, {"atoms": "O8–H23", "length_ang": 1.251, "bond_order": 0.38}], "other_imaginary_modes_counted_as_real_per_cm": ["8i"]}, {"point": "the products' complex", "molecules": "GeSiH₆OF⁻ + GeH₄ + 3 H₂O", "free_energy_at_25_C_kJ_per_mol": {"ωB97M-V": -0.3, "PBE0-D3(BJ)": 20.3, "r²SCAN-D4": 8.4, "LC-ωPBE-D3(BJ)": 12.6, "ωB97M-V in C-PCM": -10.7}, "energy_without_thermal_terms_by_ωB97M-V_kJ_per_mol": -69.1, "centre": "Si2", "centre's_charge": 0.97, "centre's_neighbours": [{"atoms": "Si2–Ge3", "group": "GeH₄, which leaves", "length_ang": 4.237, "bond_order": 0, "charge": 0.39}, {"atoms": "Si2–Ge1", "group": "GeH₃", "length_ang": 2.408, "bond_order": 0.92, "charge": 0.12}, {"atoms": "Si2–F4", "group": "F", "length_ang": 1.789, "bond_order": 0.41, "charge": -0.7, "hydrogen_bonds_accepted": 0}, {"atoms": "Si2–O8", "group": "OH", "length_ang": 1.847, "bond_order": 0.48, "charge": -0.87, "hydrogen_bonds_accepted": 2}, {"atoms": "Si2–H12", "group": "H", "length_ang": 1.493, "bond_order": 0.89, "charge": -0.2}, {"atoms": "Si2–H13", "group": "H", "length_ang": 1.487, "bond_order": 0.89, "charge": -0.2}]}], "barrier": {"at_25_C_kJ_per_mol": {"ωB97M-V": 95.6, "PBE0-D3(BJ)": 100.7, "r²SCAN-D4": 89.4, "LC-ωPBE-D3(BJ)": 114.0, "ωB97M-V in C-PCM": 79.1}, "range_over_the_methods_kJ_per_mol": 34.9, "that_range_as_percent_of_ωB97M-V's_barrier": 37, "by_ωB97M-V_it_runs": "from the separate reactants to saddle 2", "its_parts_by_ωB97M-V_kJ_per_mol": {"energy_in_a_vacuum": -34.7, "the_continuum": 67.0, "zero_point_energy": 0.1, "thermal_enthalpy": -5.3, "minus_T_times_entropy": 68.5}, "the_same_rise_by_the_structures'_B3LYP-D4_kJ_per_mol": 113.4}, "rates": [{"celsius": 25, "barrier_by_ωB97M-V_kJ_per_mol": 95.6, "log10_of_the_rate_per_second_with_1_mol_per_L_of_etchant": {"ωB97M-V": -4.0, "PBE0-D3(BJ)": -4.9, "r²SCAN-D4": -2.9, "LC-ωPBE-D3(BJ)": -7.2, "ωB97M-V in C-PCM": -1.1}, "log10_of_the_dilute_rate_constant_from_the_separate_reactants_by_ωB97M-V_L_per_mol_s": -4.0}, {"celsius": 80, "barrier_by_ωB97M-V_kJ_per_mol": 107.5, "log10_of_the_rate_per_second_with_1_mol_per_L_of_etchant": {"ωB97M-V": -3.0, "PBE0-D3(BJ)": -3.8, "r²SCAN-D4": -2.0, "LC-ωPBE-D3(BJ)": -5.8, "ωB97M-V in C-PCM": -0.6}}], "net_reaction": {"about": "That bond's reaction with the neutral reagent, between separate molecules in the continuum with no explicit water, each at 1 mol/L but for water, which is pure. Against eight measured equilibria, ωB97M-V's net reactions are 28 kJ/mol (109%) too favourable for the four in which HF replaces a borate's OH, and 6 (47%) off on average for the rest. Against the NBS tables (Wagman et al., J. Phys. Chem. Ref. Data 11, Suppl. 2, 1982), ωB97M-V in SMD hydrates a lone HF 14 kJ/mol (43%) too weakly, and a water 4 kJ/mol (16%) too strongly, which by itself makes the side with HF too high.", "smiles": "F + [GeH3][SiH2][GeH3] >> F[SiH2][GeH3] + [GeH4]", "free_energy_at_25_C_kJ_per_mol": {"ωB97M-V": -91.7, "PBE0-D3(BJ)": -72.5, "r²SCAN-D4": -87.4, "LC-ωPBE-D3(BJ)": -81.4, "CCSD(T)": -86.2, "ωB97M-V in C-PCM": -91.9}, "energy_without_thermal_terms_by_ωB97M-V_kJ_per_mol": -83.6}, "starts_in_the_search": 9004, "series": ["Si–GeH₃, with H or GeH₃ on the centre, in which what changes is the number of GeH₃ groups on the centre", "Si(GeH₃)–GeH₃, with H or OH on the centre, in which what changes is the number of OH groups on the centre", "Si(GeH₃)–GeH₃, with H or F on the centre, in which what changes is the number of F groups on the centre", "MH₂ with two M′H₃ groups, one of which leaves, in which what changes is the elements M and M′", "SiH₂(GeH₃)–GeH₃ with each etchant"], "structures_ang": {"the separate cluster": ["Ge -1.961 -0.333 0.190", "Si 0.163 0.576 0.803", "Ge 1.845 -0.081 -0.761", "H -2.370 0.162 -1.212", "H -1.897 -1.874 0.157", "H -3.062 0.081 1.189", "H 0.534 0.108 2.167", "H 0.075 2.062 0.844", "H 1.973 -1.617 -0.805", "H 3.225 0.506 -0.394", "H 1.476 0.410 -2.177"], "the reactants' complex": ["Ge 0.884 -1.956 -1.578", "Si 1.818 -0.191 -0.268", "Ge 1.899 1.821 -1.555", "F -2.155 -0.703 1.285", "O -0.981 0.957 2.878", "O -0.915 2.797 0.733", "O -2.068 0.766 -0.835", "O -1.167 -3.068 1.676", "H -0.548 -1.611 -2.035", "H 0.825 -3.284 -0.789", "H 1.741 -2.194 -2.839", "H 3.203 -0.566 0.131", "H 1.025 0.004 0.972", "H 0.530 2.132 -2.191", "H 2.925 1.656 -2.698", "H 2.329 3.033 -0.703", "H -0.078 0.624 2.989", "H -1.430 0.281 2.291", "H -0.880 2.251 1.550", "H -1.280 2.169 0.071", "H -1.487 0.328 -1.475", "H -2.102 0.147 -0.049", "H -0.552 -3.238 0.947", "H -1.536 -2.158 1.493"], "saddle 1": ["Ge 1.067 -0.525 -1.099", "Si 1.448 0.384 1.074", "Ge 3.702 1.262 0.657", "F -0.560 -0.342 1.599", "O -1.611 -2.614 0.922", "O -1.110 2.598 -1.572", "O -3.434 -1.458 -0.784", "O -2.377 0.963 0.218", "H 1.305 0.576 -2.163", "H 2.107 -1.634 -1.388", "H -0.331 -1.119 -1.365", "H 1.796 -0.548 2.173", "H 0.798 1.667 1.429", "H 4.745 0.196 0.209", "H 3.778 2.354 -0.452", "H 4.361 1.937 1.898", "H -1.152 -1.769 1.195", "H -0.951 -3.101 0.407", "H -1.551 1.971 -0.943", "H -0.359 2.100 -1.928", "H -4.325 -1.671 -0.469", "H -2.823 -1.957 -0.184", "H -2.841 0.207 -0.205", "H -1.683 0.520 0.773"], "intermediate 1": ["Ge 3.327 -0.619 -0.592", "Si 0.962 -0.429 -1.553", "Ge 0.170 -2.050 0.021", "F -0.697 -0.222 -2.282", "O -2.976 -0.185 1.389", "O -0.701 2.835 0.392", "O -2.509 1.275 -0.952", "O -0.688 0.973 2.418", "H 4.035 -2.022 -0.580", "H 4.401 0.255 -1.338", "H 3.538 -0.157 0.895", "H 1.470 -0.884 -2.876", "H 0.984 1.023 -1.221", "H 0.877 -3.408 -0.220", "H -1.354 -2.346 0.011", "H 0.533 -1.649 1.473", "H -2.737 -1.096 1.154", "H -2.755 0.725 -0.171", "H -1.363 2.335 -0.153", "H 0.126 2.761 -0.109", "H -1.891 0.710 -1.468", "H -0.600 1.667 1.716", "H -2.164 0.176 1.826", "H 0.013 0.332 2.221"], "held point 1": ["Ge -0.287 2.465 1.133", "Si -0.982 0.252 1.716", "Ge 2.908 0.297 1.380", "F -2.620 0.288 1.908", "O -1.079 0.640 -2.289", "O 1.228 -0.617 -1.531", "O -0.249 -2.965 -1.217", "O -2.585 -1.545 -1.616", "H 0.231 2.547 -0.314", "H 0.814 2.964 2.087", "H -1.498 3.418 1.263", "H -0.449 -0.187 3.027", "H -0.742 -0.774 0.685", "H 3.691 1.662 1.088", "H 2.869 0.510 2.965", "H 4.226 -0.614 1.403", "H -1.215 1.443 -1.764", "H -0.204 0.282 -1.988", "H 1.585 -0.359 -0.646", "H 0.799 -1.493 -1.388", "H -0.152 -3.593 -1.949", "H -1.130 -2.539 -1.358", "H -2.130 -0.690 -1.826", "H -3.031 -1.392 -0.769"], "intermediate 2": ["Ge 0.357 2.499 0.766", "Si 0.715 0.311 1.651", "Ge -2.798 0.024 1.282", "F 2.357 0.048 1.411", "O 0.628 0.595 -2.570", "O 2.477 -1.033 -1.318", "O 0.455 -2.914 -1.158", "O -1.467 -1.047 -1.771", "H -0.180 3.435 1.866", "H -0.665 2.470 -0.387", "H 1.676 3.097 0.226", "H 0.597 0.199 3.122", "H 0.145 -0.834 0.921", "H -2.914 -1.096 2.427", "H -1.427 0.631 1.929", "H -3.712 1.081 2.073", "H 0.620 1.480 -2.176", "H 1.353 0.108 -2.105", "H 2.657 -0.717 -0.417", "H 1.817 -1.761 -1.203", "H -0.302 -2.295 -1.322", "H 0.329 -3.227 -0.250", "H -1.916 -0.691 -0.969", "H -0.804 -0.363 -2.029"], "held point 2": ["Ge -2.052 0.604 -0.664", "Si -1.966 0.884 1.709", "Ge 0.485 -2.279 1.328", "F -3.112 -0.103 2.354", "O 2.025 0.718 0.301", "O 2.183 0.479 -2.466", "O 0.673 -1.766 -2.057", "O 0.509 2.965 0.766", "H -2.150 -0.888 -1.032", "H -0.818 1.211 -1.351", "H -3.310 1.319 -1.203", "H -2.359 2.252 2.125", "H -0.692 0.501 2.350", "H 0.816 -3.836 1.496", "H 0.937 -1.881 2.809", "H -1.064 -2.421 1.691", "H 2.154 0.685 -0.677", "H 1.571 -0.130 0.506", "H 3.054 0.208 -2.792", "H 1.654 -0.356 -2.417", "H 0.687 -1.828 -1.066", "H -0.256 -1.573 -2.264", "H 1.031 2.141 0.599", "H -0.001 3.093 -0.048"], "intermediate 3": ["Ge -0.519 -0.598 1.868", "Si -2.359 -0.148 0.403", "Ge 0.715 -3.016 -1.136", "F -3.417 -1.297 1.101", "O 0.978 0.253 -1.822", "O 0.244 3.008 1.007", "O 2.466 1.905 -0.168", "O -1.178 1.349 -0.592", "H -0.727 0.150 3.209", "H 0.859 -0.175 1.327", "H -0.447 -2.103 2.216", "H -3.200 1.033 0.695", "H -2.379 -0.714 -0.961", "H -0.720 -3.598 -0.731", "H 1.071 -4.230 -2.122", "H 1.470 -3.653 0.124", "H 1.085 0.345 -2.782", "H 0.940 -0.738 -1.651", "H 0.205 3.948 0.777", "H 1.106 2.685 0.640", "H 2.966 1.359 0.457", "H 2.013 1.261 -0.763", "H -0.749 2.015 0.009", "H -0.424 0.957 -1.106"], "saddle 2": ["Ge -0.608 -1.424 -2.236", "Si -2.040 -0.244 -0.713", "Ge -1.077 1.370 3.147", "F -3.492 -0.696 -1.592", "O 3.273 0.009 -0.509", "O 1.335 1.934 -0.847", "O 1.491 -1.613 0.821", "O -0.480 0.223 0.329", "H -1.302 -1.829 -3.562", "H -0.081 -2.741 -1.610", "H 0.654 -0.618 -2.629", "H -2.305 1.203 -0.928", "H -2.524 -0.916 0.519", "H 0.072 2.141 3.904", "H -1.503 0.358 4.280", "H -2.240 2.426 3.291", "H 1.129 2.014 -1.791", "H 3.527 -0.415 -1.342", "H 0.116 0.887 -0.104", "H 2.084 1.287 -0.804", "H 1.280 -2.396 0.289", "H 0.721 -1.005 0.678", "H -0.726 0.696 1.460", "H 2.694 -0.652 -0.051"], "the products' complex": ["Ge 0.248 -0.166 2.810", "Si -1.375 0.458 1.144", "Ge 0.501 -2.976 -0.480", "F -2.509 -0.728 1.857", "O 2.010 0.680 -0.773", "O 0.772 0.767 -3.293", "O -1.185 2.410 -2.100", "O -0.247 1.664 0.316", "H -0.043 0.523 4.173", "H 1.714 0.209 2.471", "H 0.255 -1.684 3.128", "H -2.343 1.544 1.475", "H -1.443 -0.268 -0.151", "H 1.197 -4.308 -0.819", "H -0.782 -3.257 0.319", "H 0.153 -2.235 -1.782", "H 1.450 -2.112 0.368", "H 2.120 -0.213 -0.411", "H 0.024 1.331 -2.998", "H 1.288 0.646 -2.465", "H -2.094 2.078 -2.152", "H -0.876 2.168 -1.184", "H -0.031 2.434 0.864", "H 1.195 1.035 -0.320"]}, "run_times": ["search by a learned potential (OrbMol-v2) plus a model of solvation (24 atoms): 763 s on 32 vCPUs (AMD EPYC).", "convergence of saddles, with the descents to their ends, by B3LYP-D4 in C-PCM water, in PySCF, 5 runs (24 atoms): 427 to 1,234 s each on 8 vCPUs (AMD EPYC, Intel Xeon).", "relaxation of the lowest candidates by B3LYP-D4 in C-PCM water, in PySCF, 6 runs (24 atoms): 104 to 583 s each on 8 vCPUs (AMD EPYC, Intel Xeon).", "vibrations by B3LYP-D4 in C-PCM water, in PySCF, 9 runs (24 atoms): 486 to 1,021 s each on 16 vCPUs (AMD EPYC, Intel Xeon).", "search by a learned potential (OrbMol-v2) plus a model of solvation, 2 runs (11 to 13 atoms): 15 to 417 s each on 16 vCPUs (AMD EPYC, Intel Xeon).", "relaxation of the lowest candidates by B3LYP-D4 in C-PCM water, in PySCF, 5 runs (2 to 13 atoms): 12 to 125 s each on 4 vCPUs (AMD EPYC).", "vibrations by B3LYP-D4 in C-PCM water, in PySCF, 5 runs (2 to 13 atoms): 7 to 201 s each on 4 vCPUs (AMD EPYC).", "search by a learned potential (OrbMol-v2) plus a model of solvation, 3 runs (2 to 8 atoms): 11 to 27 s each on 4 vCPUs (AMD EPYC).", "def2-TZVPD single points in PySCF, in four functionals in SMD water, and in ωB97M-V also in C-PCM and a vacuum, 14 runs (2 to 24 atoms): 11 to 799 s each on 4 vCPUs (AMD EPYC, Intel Xeon)."]}